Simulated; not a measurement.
{"formula": "TlSrF5", "space_group": "C2/c", "property": "effective masses", "method": {"name": "r²SCAN without spin–orbit coupling or phonons, as the bare bands' conductivity masses, averaged over each edge's carriers at 300 K", "program": "The DFT code and BoltzTraP2 26.3.1", "known_error": "We have no test on bands as narrow as its holes', whose masses depend strongly on the functional, and whose real carriers often hop as small polarons, while in our tests the electrons' masses of 12 semiconductors were 8% off HSE06's."}, "notes": ["A carrier's mass is the harmonic mean over directions.", "The distance to the next band is the least at one k-point, among the states within 0.1 eV of the edge.", "The remaining notes are on the crystal's structure and ground state.", "The gap of a halide in r²SCAN is typically 25 to 35% too narrow, by our tests."], "structure": {"cell": {"a": 4.326, "b": 15.586, "c": 5.574, "beta": 92.6}, "sites": [["Tl", "4e", 0, 0.0766, 0.25], ["Sr", "4e", 0, 0.3251, 0.25], ["F", "4e", 0, 0.628, 0.25], ["F", "8f", 0.0078, 0.1894, -0.0011], ["F", "8f", 0.2399, 0.0372, 0.604]], "relaxed_in": "r²SCAN", "starting_structure": "a calculated one, made by putting other elements into a structure from the Materials Project or the Crystallography Open Database and relaxing it with the learned potential PET-OMat"}, "values": {"electron_mass_mₑ": 0.62, "electron_masses_by_direction_mₑ": {"at 21° from [101]": 0.54, "at 7° from [10−1]": 0.62, "along b": 0.72}, "electron_density_of_states_mass_mₑ": 0.6, "effective_density_of_conduction_states_at_300_K_per_cm3": 1.2e+19, "conduction_bottom_at": "Γ", "distance_to_the_next_conduction_band_eV": 1.48, "hole_mass_mₑ": 6.9, "hole_masses_by_direction_mₑ": {"at 17° from [10−1]": 2.8, "at 3° from [101]": 20, "along b": 30}, "hole_density_of_states_mass_mₑ": 8.1, "effective_density_of_valence_states_at_300_K_per_cm3": 5.8e+20, "valence_top_at": "Γ", "distance_to_the_next_valence_band_eV": 0.04}, "ground_state": {"method": "r²SCAN", "program": "dft", "energy_above_hull_meV_per_atom": 0, "magnetic_order": "none"}, "run_times": {"this_property": ["r²SCAN single point with band energies, 5 runs (14 atoms, 48 k-points): from 6 s (bands at 153 k-points) to 12 s (bands at 320 k-points) on 16 vCPUs (AMD EPYC), summing to 46 s.", "BoltzTraP2, band interpolation and Boltzmann transport (14 atoms, 11 bands, 507 irreducible k-points): 10 s on 4 vCPUs (AMD EPYC).", "Together these used 13 vCPU-minutes."]}}